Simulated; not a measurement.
{"series": "Core levels after a step on several surfaces: SiMe₃Cl binds at X–H and loses Me as CH₄", "what_changes": "the surface", "about": "These values are gathered from the members' own records, and the series may have further members that aren't given here. A pair of members is compared in the methods that have both. The methods disagree on it if two put it in opposite orders, each by more than any stated margin, and it's otherwise too close to tell if one is within that margin. Signs are counted likewise. A percentage is null where the mean size is within the margin. Agreement between methods doesn't show that they're right.", "quantities": [{"quantity": "Si 2p3/2 binding energy from the clean face's vacuum level, in eV", "methods_and_checks": ["Plane-wave PAW DFT in VASP 6.6.1, as the difference of total energies with and without a core hole, corrected on a surface for the hole's periodic images. Each functional takes the same structure, which r²SCAN+rVV10 in our DFT code relaxed, mostly from a learned potential's proposal. Each element's binding energies are tied to one measured line, so the functionals' agreement on their size shows little, and it's their changes between members that test them. The runs have a frozen core, and on our test molecules r²SCAN's 2p shifts of Al, Si, P and S were on average 6 to 7% larger than all-electron PySCF's, by up to 0.6 eV, and some metals' were off by as large a share or more. A small shift whose initial- and final-state parts nearly cancel can be off by a larger one. A member with unlike atoms of an element gives the sort that its note names. Unless the quantity names an element, that atom can be of another element from one member to the next, as the one that binds comes first. Outside metals each face has its own zero, its vacuum level, so a change of binding energy between faces includes that of their potentials, and spectra wouldn't show it as it stands. Members can differ in their site and coverage, and their own records have the known errors."], "members": [{"member": "amorphous SiO₂ with 4.1 OH per nm²", "note": "2p3/2 of Si in C2H6ClSi, bonded to 2 C and Cl, and to O of the surface; its sort is unchecked against measurements", "r²SCAN": 107.83, "HSE06": 107.88, "PBEsol": 107.7}, {"member": "α-cristobalite SiO₂(101) with 4.9 single silanols per nm²", "note": "2p3/2 of Si in C2H6ClSi, bonded to 2 C and Cl, and to O of the surface; its own record has a doubt; its sort is unchecked against measurements", "r²SCAN": 107.83, "HSE06": 107.87, "PBEsol": 107.71}, {"member": "β-Si₃N₄(0001) with 6.0 NH₂ and 6.0 NH per nm²", "note": "2p3/2 of Si in C2H6ClSi, bonded to 2 C and Cl, and to N of the surface; its sort is unchecked against measurements", "r²SCAN": 105.49, "HSE06": 105.53, "PBEsol": 105.4}], "agreement": {"margin": 0.1, "all methods": {"on_each_member's_sign": {"agree": 3, "disagree": 0}, "on_each_pair's_order": {"agree": 2, "disagree": 0, "too_close_to_tell": 1}}, "HSE06 against r²SCAN": {"on_each_member's_sign": {"agree": 3, "disagree": 0}, "on_each_pair's_order": {"agree": 2, "disagree": 0, "too_close_to_tell": 1}, "mean_difference": 0.0433, "mean_absolute_difference_as_percent_of_the_mean_size": 0.0, "mean_absolute_difference_in_changes_between_members_as_percent_of_their_mean_size": 0.4}, "PBEsol against r²SCAN": {"on_each_member's_sign": {"agree": 3, "disagree": 0}, "on_each_pair's_order": {"agree": 2, "disagree": 0, "too_close_to_tell": 1}, "mean_difference": -0.113, "mean_absolute_difference_as_percent_of_the_mean_size": 0.1, "mean_absolute_difference_in_changes_between_members_as_percent_of_their_mean_size": 1.7}}}, {"quantity": "Cl 2p3/2 binding energy from the clean face's vacuum level, in eV", "methods_and_checks": ["Plane-wave PAW DFT in VASP 6.6.1, as the difference of total energies with and without a core hole, corrected on a surface for the hole's periodic images. Each functional takes the same structure, which r²SCAN+rVV10 in our DFT code relaxed, mostly from a learned potential's proposal. Each element's binding energies are tied to one measured line, so the functionals' agreement on their size shows little, and it's their changes between members that test them. The runs have a frozen core, and on our test molecules r²SCAN's 2p shifts of Al, Si, P and S were on average 6 to 7% larger than all-electron PySCF's, by up to 0.6 eV, and some metals' were off by as large a share or more. A small shift whose initial- and final-state parts nearly cancel can be off by a larger one. A member with unlike atoms of an element gives the sort that its note names. Unless the quantity names an element, that atom can be of another element from one member to the next, as the one that binds comes first. Outside metals each face has its own zero, its vacuum level, so a change of binding energy between faces includes that of their potentials, and spectra wouldn't show it as it stands. Members can differ in their site and coverage, and their own records have the known errors."], "members": [{"member": "amorphous SiO₂ with 4.1 OH per nm²", "note": "2p3/2 of Cl in C2H6ClSi, bonded to Si; its sort is unchecked against measurements", "r²SCAN": 205.66, "HSE06": 205.64, "PBEsol": 205.61}, {"member": "α-cristobalite SiO₂(101) with 4.9 single silanols per nm²", "note": "2p3/2 of Cl in C2H6ClSi, bonded to Si; its own record has a doubt; its sort is unchecked against measurements", "r²SCAN": 205.89, "HSE06": 205.88, "PBEsol": 205.87}, {"member": "β-Si₃N₄(0001) with 6.0 NH₂ and 6.0 NH per nm²", "note": "2p3/2 of Cl in C2H6ClSi, bonded to Si; its sort is unchecked against measurements", "r²SCAN": 203.76, "HSE06": 203.73, "PBEsol": 203.72}], "agreement": {"margin": 0.1, "all methods": {"on_each_member's_sign": {"agree": 3, "disagree": 0}, "on_each_pair's_order": {"agree": 3, "disagree": 0}}, "HSE06 against r²SCAN": {"on_each_member's_sign": {"agree": 3, "disagree": 0}, "on_each_pair's_order": {"agree": 3, "disagree": 0}, "mean_difference": -0.02, "mean_absolute_difference_as_percent_of_the_mean_size": 0.0, "mean_absolute_difference_in_changes_between_members_as_percent_of_their_mean_size": 0.9}, "PBEsol against r²SCAN": {"on_each_member's_sign": {"agree": 3, "disagree": 0}, "on_each_pair's_order": {"agree": 3, "disagree": 0}, "mean_difference": -0.0367, "mean_absolute_difference_as_percent_of_the_mean_size": 0.0, "mean_absolute_difference_in_changes_between_members_as_percent_of_their_mean_size": 1.4}}}, {"quantity": "C 1s binding energy from the clean face's vacuum level, in eV", "methods_and_checks": ["Plane-wave PAW DFT in VASP 6.6.1, as the difference of total energies with and without a core hole, corrected on a surface for the hole's periodic images. Each functional takes the same structure, which r²SCAN+rVV10 in our DFT code relaxed, mostly from a learned potential's proposal. Each element's binding energies are tied to one measured line, so the functionals' agreement on their size shows little, and it's their changes between members that test them. The runs have a frozen core, and on our test molecules r²SCAN's 2p shifts of Al, Si, P and S were on average 6 to 7% larger than all-electron PySCF's, by up to 0.6 eV, and some metals' were off by as large a share or more. A small shift whose initial- and final-state parts nearly cancel can be off by a larger one. A member with unlike atoms of an element gives the sort that its note names. Unless the quantity names an element, that atom can be of another element from one member to the next, as the one that binds comes first. Outside metals each face has its own zero, its vacuum level, so a change of binding energy between faces includes that of their potentials, and spectra wouldn't show it as it stands. Members can differ in their site and coverage, and their own records have the known errors."], "members": [{"member": "amorphous SiO₂ with 4.1 OH per nm²", "note": "1s of C in C2H6ClSi, bonded to 3 H and Si; its sort is unchecked against measurements", "r²SCAN": 290.16, "HSE06": 290.2, "PBEsol": 290.17}, {"member": "α-cristobalite SiO₂(101) with 4.9 single silanols per nm²", "note": "1s of C in C2H6ClSi, bonded to 3 H and Si; its own record has a doubt; its sort is unchecked against measurements", "r²SCAN": 290.02, "HSE06": 290.06, "PBEsol": 290.04}, {"member": "β-Si₃N₄(0001) with 6.0 NH₂ and 6.0 NH per nm²", "note": "1s of C in C2H6ClSi, bonded to 3 H and Si; its sort is unchecked against measurements", "r²SCAN": 288.51, "HSE06": 288.54, "PBEsol": 288.53}], "agreement": {"margin": 0.1, "all methods": {"on_each_member's_sign": {"agree": 3, "disagree": 0}, "on_each_pair's_order": {"agree": 3, "disagree": 0}}, "HSE06 against r²SCAN": {"on_each_member's_sign": {"agree": 3, "disagree": 0}, "on_each_pair's_order": {"agree": 3, "disagree": 0}, "mean_difference": 0.0367, "mean_absolute_difference_as_percent_of_the_mean_size": 0.0, "mean_absolute_difference_in_changes_between_members_as_percent_of_their_mean_size": 0.6}, "PBEsol against r²SCAN": {"on_each_member's_sign": {"agree": 3, "disagree": 0}, "on_each_pair's_order": {"agree": 3, "disagree": 0}, "mean_difference": 0.0167, "mean_absolute_difference_as_percent_of_the_mean_size": 0.0, "mean_absolute_difference_in_changes_between_members_as_percent_of_their_mean_size": 0.6}}}, {"quantity": "shift from the substrate's own line, of a surface atom that the species has changed, in eV", "methods_and_checks": ["Plane-wave PAW DFT in VASP 6.6.1, as the difference of total energies with and without a core hole, corrected on a surface for the hole's periodic images. Each functional takes the same structure, which r²SCAN+rVV10 in our DFT code relaxed, mostly from a learned potential's proposal. Each element's binding energies are tied to one measured line, so the functionals' agreement on their size shows little, and it's their changes between members that test them. The runs have a frozen core, and on our test molecules r²SCAN's 2p shifts of Al, Si, P and S were on average 6 to 7% larger than all-electron PySCF's, by up to 0.6 eV, and some metals' were off by as large a share or more. A small shift whose initial- and final-state parts nearly cancel can be off by a larger one. A member with unlike atoms of an element gives the sort that its note names. Unless the quantity names an element, that atom can be of another element from one member to the next, as the one that binds comes first. Outside metals each face has its own zero, its vacuum level, so a change of binding energy between faces includes that of their potentials, and spectra wouldn't show it as it stands. Members can differ in their site and coverage, and their own records have the known errors."], "members": [{"member": "amorphous SiO₂ with 4.1 OH per nm²", "note": "1s of surface O bonded to Si, and to Si of the species; its sort is unchecked against measurements", "r²SCAN": -0.12, "HSE06": -0.12, "PBEsol": -0.1}, {"member": "α-cristobalite SiO₂(101) with 4.9 single silanols per nm²", "note": "1s of surface O bonded to Si, and to Si of the species; its own record has a doubt; its sort is unchecked against measurements", "r²SCAN": -0.01, "HSE06": -0.03, "PBEsol": 0.0}, {"member": "β-Si₃N₄(0001) with 6.0 NH₂ and 6.0 NH per nm²", "note": "1s of surface N bonded to H and Si, and to Si of the species; its sort is unchecked against measurements", "r²SCAN": 0.81, "HSE06": 0.8, "PBEsol": 0.75}], "agreement": {"margin": 0.1, "all methods": {"on_each_member's_sign": {"agree": 1, "disagree": 0, "too_close_to_tell": 2}, "on_each_pair's_order": {"agree": 2, "disagree": 0, "too_close_to_tell": 1}}, "HSE06 against r²SCAN": {"on_each_member's_sign": {"agree": 2, "disagree": 0, "too_close_to_tell": 1}, "on_each_pair's_order": {"agree": 2, "disagree": 0, "too_close_to_tell": 1}, "mean_difference": -0.01, "mean_absolute_difference_as_percent_of_the_mean_size": 3.2, "mean_absolute_difference_in_changes_between_members_as_percent_of_their_mean_size": 2.2}, "PBEsol against r²SCAN": {"on_each_member's_sign": {"agree": 1, "disagree": 0, "too_close_to_tell": 2}, "on_each_pair's_order": {"agree": 2, "disagree": 0, "too_close_to_tell": 1}, "mean_difference": -0.01, "mean_absolute_difference_as_percent_of_the_mean_size": 9.6, "mean_absolute_difference_in_changes_between_members_as_percent_of_their_mean_size": 8.6}}}]}